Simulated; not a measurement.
{"reaction": "Ru(EtCp)2 + NH3 → Ru(EtCp)(NH2) + EtCpH", "what": "Exchange of EtCp in bis(ethylcyclopentadienyl)ruthenium with NH3, in the gas", "ligands": {"EtCp": "ethylcyclopentadienyl", "NH2": "amido"}, "about": "Each species is calculated as one uncharged molecule in vacuum, in its lowest form found, whatever its form in a real solid, liquid or vapour. Molecules are chosen to fill series, and some have never been made.", "series": ["Exchange of EtCp in M(EtCp)2 with NH3, in the gas", "Exchange of X in RuX2 with NH3, in the gas", "Exchange of EtCp in Ru(EtCp)2 with a co-reactant, in the gas"], "method": {"program": "The DFT code, in Gaussian basis sets, with all electrons and scalar relativity (X2C).", "structures": "Shapes, conformers and spins were searched with the learned potential OrbMol-v2. The lowest few of each spin were then relaxed in PBE0-D3(BJ), which also gave the harmonic vibrations. That used x2c-TZVPPall on C and H, and the energies' basis on other atoms.", "energies": "Single points on those structures, each with a search for lower electronic states, in x2c-TZVPPall (quadruple zeta from K on) with added diffuse functions, and with no counterpoise correction. Open shells are unrestricted, and so is a singlet where that lowers it. Each species has the spin that is lowest in ωB97M-V, which is the main method. ωB97M(2) is a double hybrid. Its second-order term can fail badly for a partly filled d shell, above all in the first row.", "CCSD(T)": "On restricted Hartree–Fock orbitals, in x2c-TZVPPall, plus MP2's change on going to x2c-QZVPPall with added diffuse functions. Hf to Hg instead have cc-pwCVTZ-PP and cc-pwCVQZ-PP, with core potentials. The valence is correlated, with any shells just under it, and the rest is frozen. It isn't extrapolated to a complete basis.", "thermal_terms": "An ideal gas at 1 bar, of rigid rotors with PBE0-D3(BJ)'s unscaled harmonic vibrations. The entropy of modes under about 100 cm⁻¹ is damped by Grimme's formula. Only one conformer counts, so entropies and free energies of floppy molecules are rough. All the methods share these terms, and the spin–orbit shift.", "charges_and_bond_orders": "Intrinsic charges and spin populations come from the DFT code's own form of intrinsic atomic orbitals, and bond orders are Wiberg–Mayer indices in similar orbitals.", "spin_orbit_coupling": "Its shift is that of self-consistent two-component PBE0, in a triple-zeta basis with spin–orbit core potentials on heavy atoms. A light degenerate radical has its first-order lowering instead, and a free F, Cl or Br atom has its hydride's shift plus that lowering (an atom's from the DFT code's built-in PBE atom)."}, "check_against_measurements": "This reaction counts as unchecked, as the check had too few cases like it. On 30 measured exchange enthalpies (nearly all the mean, per ligand, of replacing all of a centre's halides, methyls or hydrides with HF or water), ωB97M-V is off by a mean of 5 kJ/mol (11%), and passes the marks that were set beforehand.", "check_of_the_search": "Of 139 random reactions that were searched again, with 2.5 times the effort and other random starts, 0 of 263 species and 2 of 32 saddles came out over 4 kJ/mol lower. The largest fall in a barrier was 41 kJ/mol (13%). The reaction enthalpies moved by a mean of 0.1 kJ/mol (0.04%). That leaves out 1 whose repeat hadn't ended.", "products_less_reactants": {"enthalpy_at_298_K_kJ_per_mol": {"ωB97M-V": 299.2, "PBE0-D3(BJ)": 294.6, "r²SCAN-D4": 282.9, "ωB97M(2)": 324.0, "CCSD(T)": 308.0}, "agreement": "The 5 values agree on its sign. They span 41 kJ/mol, or 14% of ωB97M-V's.", "its_parts_kJ_per_mol": {"ωB97M-V electronic energy": 305.3, "spin–orbit shift": -0.4, "PBE0-D3(BJ) zero-point energy": -4.0, "heating to 298 K": -1.7}, "PBE0-D3(BJ)_entropy_at_298_K_J_per_mol_K": 66, "ωB97M-V_Gibbs_energy_at_1_bar_kJ_per_mol": {"298 K": 280, "500 K": 266, "700 K": 252}, "D3(BJ)_dispersion's_part_of_PBE0's_value_kJ_per_mol": 20.2}, "barrier": {"path": "One step, in the reactant's spin, in which one molecule of the co-reactant binds to the centre, and passes a hydrogen to the leaving ligand's donor atom. No other mechanism was searched, and one may be faster. Any complex of the two reactants isn't calculated here. Where a Lewis acid meets a base such as NH3 or H2O, the barrier from their complex can be higher by 100 kJ/mol or more.", "search": "It's the lowest found in 40 tries with the learned potential OrbMol-v2, refined in PBE0-D3(BJ). It was followed downhill to both sides in PBE0-D3(BJ) too.", "check_against_measurements": "This kind of step is unchecked, as the check had no such case. A check on 9 measured activation energies (of β-hydride elimination from alkyls of B, Al and Ga, and of the decay of SiH4, Si2H6 and GeH4) missed its marks, as only 5 gave a saddle in PBE0. With ωB97M-V added for such saddles, 9 of the same cases give one, and ωB97M-V is off by a mean of 10 kJ/mol (6.3%), and most on Si2H6, whose saddle lies under its products. Its changes between like molecules are 83% off, and too few are clear for a verdict.", "notes": ["In enthalpy the saddle lies below the separate products, so parting those takes more than this barrier."], "from_the_separate_reactants_to_the_saddle_without_tunnelling": {"enthalpy_at_298_K_kJ_per_mol": {"ωB97M-V": 239.1, "PBE0-D3(BJ)": 215.0, "r²SCAN-D4": 190.5, "ωB97M(2)": 235.8, "CCSD(T)": 230.2}, "agreement": "The 5 values agree on its sign. They span 49 kJ/mol, or 20% of ωB97M-V's.", "its_parts_kJ_per_mol": {"ωB97M-V electronic energy": 250.0, "spin–orbit shift": -0.3, "PBE0-D3(BJ) zero-point energy": -6.7, "heating to 298 K": -3.9}, "PBE0-D3(BJ)_entropy_at_298_K_J_per_mol_K": -145, "ωB97M-V_Gibbs_energy_at_1_bar_kJ_per_mol": {"298 K": 282, "500 K": 313, "700 K": 343}, "D3(BJ)_dispersion's_part_of_PBE0's_value_kJ_per_mol": -14.4}, "saddle_in_PBE0-D3(BJ)": {"imaginary_wavenumber_cm⁻¹": 918, "breaking": [{"bond": "N–H", "length_Å": 1.475, "order": 0.31}, {"bond": "Ru–C", "length_Å": 2.96, "order": 0.03}], "forming": [{"bond": "C–H", "length_Å": 1.248, "order": 0.56}, {"bond": "Ru–N", "length_Å": 2.074, "order": 0.57}], "moving_hydrogen's_intrinsic_charge_e": 0.23, "centre's_intrinsic_charge_e": 0.67, "atoms_Å": "Ru 0.000 0.000 0.000; C 1.098 -1.680 -0.787; C 1.977 -0.563 -0.756; C 2.685 0.051 -1.919; C 1.871 0.083 -3.202; C 2.099 -0.144 0.600; C 1.261 -0.966 1.402; C 0.638 -1.928 0.546; H 0.810 -2.231 -1.669; H 2.986 1.065 -1.645; H 3.614 -0.507 -2.086; H 1.605 -0.923 -3.532; H 2.436 0.554 -4.007; H 0.945 0.641 -3.053; H 2.700 0.685 0.942; H 1.127 -0.893 2.471; H -0.025 -2.720 0.859; C -2.312 1.848 -0.019; C -1.466 1.463 1.145; C -2.024 1.065 2.474; C -2.858 -0.207 2.450; C -0.152 1.925 0.923; C -0.104 2.442 -0.422; C -1.382 2.468 -0.934; H -3.295 2.285 0.146; H -1.201 0.947 3.185; H -2.643 1.887 2.856; H -2.239 -1.059 2.159; H -3.676 -0.127 1.730; H -3.293 -0.416 3.429; H 0.609 2.068 1.678; H 0.782 2.820 -0.914; H -1.640 2.810 -1.928; N -1.823 -0.553 -0.821; H -2.468 0.755 -0.602; H -1.758 -1.022 -1.718; H -2.351 -1.171 -0.215"}}, "rates": {"method": "Transition-state theory for this one path, with no tunnelling or recrossing, for a free precursor molecule in 100 Pa of the co-reactant. It's capped where the step or its reverse would outrun the collisions of hard spheres 5 Å across. Where the two bind by over about 90 kJ/mol, most of the precursor can be held as their complex, and reacts more slowly than this. It's the forward rate alone, in the high-pressure limit, so a small molecule at a reactor's pressure can be far slower, and a surface far faster. The rates aren't checked against measurements, and an error of 10 kJ/mol changes one 8-fold at 300 °C. The methods share their entropies, whose error can be tenfold too, and isn't in the spread.", "200 °C": {"log10_of_the_rate_per_s": {"ωB97M-V": -24.1, "PBE0-D3(BJ)": -22.4, "r²SCAN-D4": -21.1, "ωB97M(2)": -25.6, "CCSD(T)": -23.8}, "spread_across_methods_in_powers_of_ten": 4.5, "in_ωB97M-V": {"set_by": "the saddle", "ΔH_kJ_per_mol": 240, "log10_of_the_prefactor_of_exp(−ΔH/RT)_per_s": 2.4}}, "300 °C": {"log10_of_the_rate_per_s": {"ωB97M-V": -19.4, "PBE0-D3(BJ)": -17.2, "r²SCAN-D4": -15.6, "ωB97M(2)": -19.4, "CCSD(T)": -18.6}, "spread_across_methods_in_powers_of_ten": 3.8, "in_ωB97M-V": {"set_by": "the saddle", "ΔH_kJ_per_mol": 240, "log10_of_the_prefactor_of_exp(−ΔH/RT)_per_s": 2.5}}, "400 °C": {"log10_of_the_rate_per_s": {"ωB97M-V": -16.1, "PBE0-D3(BJ)": -14.3, "r²SCAN-D4": -12.4, "ωB97M(2)": -15.9, "CCSD(T)": -15.4}, "spread_across_methods_in_powers_of_ten": 3.8, "in_ωB97M-V": {"set_by": "the saddle", "ΔH_kJ_per_mol": 241, "log10_of_the_prefactor_of_exp(−ΔH/RT)_per_s": 2.6}}}, "species": [{"species": "Ru(EtCp)2", "name": "bis(ethylcyclopentadienyl)ruthenium", "formula": "C14H18Ru", "spin": "singlet", "spins_tried": ["singlet", "triplet", "quintet"], "starts_relaxed": {"by the learned potential": 54, "by DFT, until clearly higher": 5}, "in_PBE0-D3(BJ)": {"bonds_to_the_centre": [{"ligand": "EtCp", "count": 2, "binds": "by 5 of its 5 possible donor atoms", "distances_Å": {"Ru–C": [2.169, 2.17, 2.171, 2.172, 2.181]}, "sum_of_those_bonds'_orders": 1.71, "ligand's_intrinsic_charge_e": -0.29}], "angles_degrees": {"EtCp–Ru–EtCp": [180]}, "centre's_charge_e": {"intrinsic": 0.57, "Bader": 0.61}, "dipole_moment_D": 0.52, "highest_filled_level_eV": -5.86, "orbital_gap_eV": 5.69, "zero_point_energy_kJ_per_mol": 742.2, "entropy_at_298_K_J_per_mol_K": 488, "strongest_harmonic_infrared_bands_[cm⁻¹,km/mol]": [[428, 24], [825, 49], [3027, 69], [3053, 46], [3128, 109]], "atoms_Å": "Ru 0.000 0.000 0.000; C 2.101 -0.539 0.054; C 1.407 -1.304 1.040; C 1.690 -1.350 2.506; C 2.319 -0.083 3.059; C 0.441 -2.095 0.348; C 0.542 -1.825 -1.046; C 1.571 -0.860 -1.227; H 2.897 0.163 0.246; H 0.759 -1.564 3.038; H 2.354 -2.199 2.707; H 3.302 0.098 2.621; H 2.449 -0.151 4.140; H 1.694 0.785 2.840; H -0.244 -2.790 0.809; H -0.054 -2.273 -1.825; H 1.894 -0.444 -2.169; C -2.095 0.506 0.251; C -1.359 1.044 1.350; C -1.585 0.773 2.802; C -2.197 -0.586 3.094; C -0.418 1.969 0.807; C -0.575 2.004 -0.608; C -1.615 1.096 -0.952; H -2.886 -0.224 0.319; H -0.633 0.873 3.330; H -2.237 1.557 3.206; H -1.585 -1.383 2.670; H -3.197 -0.672 2.666; H -2.284 -0.751 4.169; H 0.287 2.553 1.379; H -0.008 2.612 -1.295; H -1.976 0.891 -1.947"}}, {"species": "NH3", "name": "ammonia", "formula": "H3N", "smiles": "N", "spin": "singlet"}, {"species": "Ru(EtCp)(NH2)", "name": "amido(ethylcyclopentadienyl)ruthenium", "formula": "C7H11NRu", "spin": "singlet", "spins_tried": ["singlet", "triplet", "quintet"], "starts_relaxed": {"by the learned potential": 54, "by DFT, until clearly higher": 9}, "in_PBE0-D3(BJ)": {"bonds_to_the_centre": [{"ligand": "EtCp", "count": 1, "binds": "by 5 of its 5 possible donor atoms", "distances_Å": {"Ru–C": [2.063, 2.089, 2.119, 2.158, 2.187]}, "sum_of_those_bonds'_orders": 2.31, "ligand's_intrinsic_charge_e": -0.19}, {"ligand": "NH2", "count": 1, "distances_Å": {"Ru–N": 1.905}, "bond_order": 0.89, "relaxed_force_constant_N_per_m": 318, "ligand's_intrinsic_charge_e": -0.37}], "angles_degrees": {"EtCp–Ru–N": [149]}, "centre's_charge_e": {"intrinsic": 0.56, "Bader": 0.7}, "dipole_moment_D": 0.28, "highest_filled_level_eV": -5.49, "orbital_gap_eV": 4.24, "zero_point_energy_kJ_per_mol": 436.4, "entropy_at_298_K_J_per_mol_K": 407, "strongest_harmonic_infrared_bands_[cm⁻¹,km/mol]": [[363, 74], [596, 81], [697, 29], [3025, 29], [3125, 31]], "atoms_Å": "Ru 0.000 0.000 0.000; C -0.565 -1.532 -1.261; C -1.128 -1.758 0.047; C -0.907 -2.934 0.938; C 0.499 -3.506 0.887; C -2.028 -0.674 0.304; C -2.022 0.200 -0.810; C -1.115 -0.311 -1.775; H 0.130 -2.178 -1.776; H -1.150 -2.639 1.962; H -1.632 -3.711 0.664; H 1.226 -2.747 1.179; H 0.755 -3.850 -0.117; H 0.595 -4.358 1.561; H -2.595 -0.539 1.212; H -2.561 1.132 -0.885; H -0.887 0.139 -2.729; N 1.857 -0.006 0.425; H 2.608 -0.663 0.266; H 2.241 0.820 0.877"}}, {"species": "EtCpH", "name": "1-ethylcyclopentadiene", "formula": "C7H10", "smiles": "CCC1=CC=CC1", "spin": "singlet"}], "run_times": ["search over shapes, conformers and spins, with the learned potential OrbMol-v2, 4 runs (4 to 33 atoms): 11 to 311 s each on 4 vCPUs (AMD EPYC).", "PBE0-D3(BJ) relaxations and vibrations, in the DFT code (33 atoms): 688 s on 16 vCPUs (AMD EPYC).", "single points in four functionals, with PBE0's charges and bond orders, in the DFT code, 2 runs (33 to 37 atoms): 312 to 711 s each on 16 vCPUs (AMD EPYC).", "PBE0-D3(BJ) relaxations and vibrations, in the DFT code (4 atoms): 7 s on 4 vCPUs (AMD EPYC).", "single points in four functionals, with PBE0's charges and bond orders, in the DFT code (4 atoms): 15 s on 4 vCPUs (AMD EPYC).", "PBE0-D3(BJ) relaxations and vibrations, in the DFT code, 2 runs (17 to 20 atoms): 26 to 1,164 s each on 8 vCPUs (AMD EPYC).", "single points in four functionals, with PBE0's charges and bond orders, in the DFT code, 2 runs (17 to 20 atoms): 40 to 579 s each on 8 vCPUs (AMD EPYC).", "PBE0 single points without and with spin–orbit coupling, in the DFT code, 2 runs (33 to 37 atoms): 17 to 36 s each on 16 vCPUs (AMD EPYC).", "CCSD(T) in a triple-zeta basis, and MP2 in a quadruple-zeta one, in the DFT code, 2 runs (33 to 37 atoms): 142 to 305 s each on one H200.", "PBE0 single points without and with spin–orbit coupling, in the DFT code, 2 runs (4 to 17 atoms): 3 to 6 s each on 4 vCPUs (AMD EPYC).", "CCSD(T) in a triple-zeta basis, and MP2 in a quadruple-zeta one, in the DFT code (4 atoms): 3 s on 4 vCPUs (AMD EPYC).", "PBE0 single points without and with spin–orbit coupling, in the DFT code (20 atoms): 24 s on 8 vCPUs (AMD EPYC).", "CCSD(T) in a triple-zeta basis, and MP2 in a quadruple-zeta one, in the DFT code (20 atoms): 411 s on 32 vCPUs (AMD EPYC).", "CCSD(T) in a triple-zeta basis, and MP2 in a quadruple-zeta one, in the DFT code (17 atoms): 94 s on 16 vCPUs (AMD EPYC).", "search for the saddle point, with the learned potential OrbMol-v2 (37 atoms): 1,560 s on 4 vCPUs (AMD EPYC).", "PBE0-D3(BJ) saddle search and vibrations, in the DFT code (37 atoms): 917 s on 16 vCPUs (AMD EPYC)."]}